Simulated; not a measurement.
{"formula": "CaO", "space_group": "Fm-3m", "property": "the electronic and static permittivities, Born charges and optical vibrations at Γ", "method": {"name": "the dielectric response, starting from the crystal as relaxed in r²SCAN+D4", "program": "our DFT code", "run_in": "r²SCAN+D4", "as_run": ["Our DFT code calculated the response to a field by perturbation theory in r²SCAN, and the vibrations at Γ from displacements in r²SCAN+D4, for the relaxed crystal."], "by_quantity": ["birefringence: r²SCAN, of the electrons alone, at long wavelengths; in size", "electronic permittivity: r²SCAN", "refractive index: r²SCAN, of the electrons alone, at long wavelengths"], "in_general": "Perturbation theory gives the electronic permittivity and, except in most magnets, the Born charges. Where it can't take the ground state's functional, another stands in. Harmonic vibrations give the ions' part. Against measurements, r²SCAN's electronic permittivity was typically 5% off (HSE06's 2%), at worst 31% high or 66% low, and the top frequency 3%. Across 120 crystals, r²SCAN's static permittivity was typically 4% off below 20, and 21% above. Our DFT code gives the electrons' response and force constants. A repeat uses VASP. Our own scripts take slopes where runs give only forces or Berry phases, impose symmetry and sum rules, find the modes, and apply Gonze and Lee's formulas."}, "notes": ["Our DFT code calculated the response to a field by perturbation theory in r²SCAN, and the vibrations at Γ from displacements in r²SCAN+D4, for the relaxed crystal."], "values": {"electronic_permittivity": "3.52 (in r²SCAN)", "static_permittivity": 13.8, "refractive_index": "1.877 (in r²SCAN)", "birefringence": "0 (in r²SCAN)", "lowest_optical_vibration_at_Γ_in_cm⁻¹": 288, "highest_vibration_at_Γ_without_the_longitudinal_shift_in_cm⁻¹": 288, "highest_vibration_at_Γ_with_the_longitudinal_shift_in_cm⁻¹": 570}, "structure": {"cell": {"a": 4.784}, "sites": [["Ca", "4a", 0, 0, 0], ["O", "4b", 0.5, 0.5, 0.5]], "relaxed_in": "r²SCAN+D4", "starting_structure": "a measured one from the Crystallography Open Database"}, "notes_on_the_results": {"notes": ["Electronic permittivity ε∞, with the ions held: 3.52. Well below the gap and above the vibrations, the mean gives a refractive index of 1.877.", "Born charges in e, as means over directions: Ca +2.33, O −2.33.", "Static permittivity, with the ions free and the cell held: 13.8. The ions' part comes from the vibration at 288 cm⁻¹, whose kinetic energy is 71% O and 29% Ca.", "Optical vibrations at Γ, without the longitudinal shift, in cm⁻¹: 288* (×3). Those marked * are infrared-active. With the field that a long polar wave brings, the highest frequency in any direction is 570 cm⁻¹."]}, "run_times": {"this_calculation": ["Our DFT code, r²SCAN+D4 finite-difference Γ-point phonons with their ground state (2 atoms, 7×7×7 k-mesh): 13 s on 4 vCPUs (Intel Xeon).", "Our DFT code, r²SCAN DFPT permittivity and Born charges with their ground state (2 atoms, 7×7×7 k-mesh, 8×8×8 k-mesh for the field's response in a reduced basis): 28 s on 4 vCPUs (Intel Xeon).", "Together these used 2.7 vCPU-minutes."]}}